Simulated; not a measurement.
{"formula": "AgAu3", "space_group": "Pm-3m", "property": "electric field gradients and quadrupole couplings", "method": {"name": "r²SCAN", "program": "dft", "known_error": "These runs use's own PAW data, which differ from the ground state's."}, "notes": ["The gradients are for atoms at rest. Vzz is the tensor's principal value of largest size. A coupling is the size of eQVzz/h, for the isotope's tabulated quadrupole moment Q (Stone, IAEA, INDC(NDS)-0833, 2021).", "Spin–orbit coupling is left out, which can move the gradients at and beside Au. In our tests it moved some heavy elements' by next to nothing, and Bi's in Bi₂Se₃ by over half."], "structure": {"cell": {"a": 4.116}, "sites": [["Ag", "1a", 0, 0, 0], ["Au", "3c", 0, 0.5, 0.5]], "relaxed_in": "r²SCAN", "starting_structure": "a calculated one from the Materials Project"}, "values": {"sites": {"Ag": {"Vzz_1e21_V_per_m2": 0.0}, "Au": {"Vzz_1e21_V_per_m2": -4.25, "asymmetry": 0.0, "Vzz_axis": "along ⟨100⟩", "isotope": "197Au", "quadrupole_coupling_size_MHz": 56.2, "highest_NQR_line_MHz": 28.1}}}, "ground_state": {"method": "r²SCAN", "program": "dft", "energy_above_hull_meV_per_atom": 0, "magnetic_order": "none"}, "notes_on_the_results": {"notes": ["Among the atoms of Au, Vzz lies along 3 different directions.", "By Löwdin's projections in the DFT code, Au's d orbitals hold 9.79 electrons, and dxy + dx²−y² − (dxz + dyz)/2 − dz² is +0.01, with z along the axis of Vzz. These counts move charge from anions to cations, so they compare only between sites with like neighbours, and to about 0.03 electron. A positive imbalance makes Vzz more positive, but uneven p orbitals, which aren't counted, often outweigh it.", "The gradient at Au is less sure than the known error says. Those of linear gold(I) were 11 to 38% too small, and those of square-planar gold(III) up to 1.9 mm/s off, most of all where the measured one is near zero."]}, "run_times": {"this_property": ["r²SCAN single point with electric field gradients (4 atoms, 13,718 k-points): 46 s on 4 vCPUs (Intel Xeon).", "r²SCAN single point with electric field gradients on a coarser k-mesh as a check (4 atoms, 5,488 k-points): 35 s on 4 vCPUs (Intel Xeon).", "r²SCAN single point (4 atoms, 3,456 k-points): 17 s on 4 vCPUs (Intel Xeon).", "Together these used 6.5 vCPU-minutes."]}}